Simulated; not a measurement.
{"fragment": "Ti(N(CH3)2)4", "formula": "TiC8H24N4", "face": "C54-TiSi₂(131)", "about": "Part of a network of reactions for the thermal atomic layer deposition of TiSi2 on itself. The slab was cut from the crystal at rev-vdW-DF2's lattice (a = 4.805, b = 8.267, c = 8.541 Å), and is 7.5 Å thick, with its lowest 50% of atoms held and Si and Ti outermost. In rev-vdW-DF2 its surface energy is 10% above that of the lowest face that was tried, (111), at chemical potentials midway between those of the film's equilibria with its two neighbouring solids. In rev-vdW-DF2's tests of this slab with Cl, CO and an adatom, a finer k-mesh than the energies' moved an energy of adsorption by up to 0.01 eV (0.8%), a wider cell (where the site was the same) by 0.008 eV (0.5%), and more held layers by 0.01 eV (0.7%), where the percentages are of those energies' mean size. By rev-vdW-DF2's static energies this ending would take up more Si even at the film's Si-poor limit, so a lone fragment here binds to a face that would probably be partly covered. The film is taken to be this form of the crystal, though it may grow in another, or be amorphous.", "method": "Plane-wave PAW DFT. rev-vdW-DF2 made the structures and vibrations, from starts that learned potentials proposed, and r²SCAN+rVV10, optB88-vdW and RPBE are single points on those structures. optB88-vdW is close kin to rev-vdW-DF2, so their agreement shows little, and RPBE has no dispersion, so it binds large fragments too weakly. A star marks what is adsorbed. Each fragment is alone in its cell on a clean face, where a film that grows is crowded and rough. Energies are electronic, with no zero-point energy unless they say so. The slab is Ti40Si80, with its lowest 60 atoms held, in a cell of 1.84 nm² by 27.5 Å, with a dipole correction. Its k-mesh is 2×2 shifted for structures and 3×3 for energies, which are extrapolated from a Gaussian smearing of 0.2 eV. Each energy had a search for lower electronic states. rev-vdW-DF2's also tested for a magnet, and the other methods have spin only where it found one. Free molecules and solids were relaxed in rev-vdW-DF2 too, in cells and meshes of their own, and each method has one cutoff for them and the slab. Atoms count as bonded within 1.22 times the sum of their covalent radii plus 0.1 Å, and hollows of different stacking aren't told apart. Wavenumbers are with the slab held still, so by the reduced mass the stretch of a bond to one of its atoms is too low, by up to about half where that atom is much the lighter.", "search": "The learned potential PET-MAD relaxed 112 starts, which were made by bringing the free molecule down onto the face, and as that could put its centre on the slab, 72 more that were docked. It then tried 96 changes to the lowest. Another learned potential relaxed 144 more starts. DFT relaxed 4 of the proposed structures.", "known_errors": ["Against 9 binding energies of H, O and small molecules on Ru, Rh and Ir, derived from measurements, the mean absolute error was 0.33 eV (29% of the mean size) in rev-vdW-DF2, 0.49 (43%) in r²SCAN+rVV10, 0.33 (29%) in optB88-vdW and 0.29 (25%) in RPBE. In rev-vdW-DF2, all of them were too strong. RPBE's error is mostly that of NH₃ and two alkanes, which it binds too weakly or not at all. In rev-vdW-DF2, 7 differences between them of over 0.2 eV (0.61 on average) were 25% off, and 100% had the right sign. So rev-vdW-DF2 missed our pass mark (0.2 eV and 25%, with differences under 50% off and 85% right in sign). Trends between faces are barely tested. No measured case had a halogen, a precursor or a large ligand, or was on Mo or a compound.", "In all 26 whole reactions that were checked against tabulated enthalpies (of metal halides, carbonyls and RuO₄), all four methods put the way from the gaseous precursor to the film too far uphill, by a mean 1.6 to 1.9 eV a molecule (47% to 57% of the mean size). Their spread doesn't show this error, and how it's shared among the steps is unknown.", "A random 75 early fragments were searched again, about three times as hard and from another seed. In rev-vdW-DF2 that found a state over 0.1 eV lower (3% of a mean formation energy) in 6 of them, by at most 0.8 eV. The larger ones among them had had about 50 to 65 starts on PET-MAD, where later ones have 112."], "adsorption_energy_eV": {"reaction": "Ti(N(CH3)2)4(g) → Ti(N(CH3)2)4*", "rev-vdW-DF2": -2.84, "r²SCAN+rVV10": -3.1, "optB88-vdW": -2.9, "RPBE": 0.13, "range": "3.23 eV, 144% of their mean size (0.26 eV without RPBE)", "signs": "differ, but only by RPBE's"}, "formation_energy_eV": {"reaction": "Ti(solid) + 8 CH4(g) + 4 NH3(g) → Ti(N(CH3)2)4* + 10 H2(g)", "rev-vdW-DF2": 2.97, "r²SCAN+rVV10": 3.58, "optB88-vdW": 2.56, "RPBE": 7.86, "range": "5.30 eV, 125% of their mean size (1.02 eV without RPBE)", "signs": "agree"}, "desorption": {"about": "Whole, by detailed balance with an ideal gas, assuming that every collision sticks with no barrier, on 15 sites a nm². It may react sooner. The adsorbate's atoms vibrate harmonically on a rigid slab, with imaginary modes and those under 50 cm⁻¹ raised to that, which understates the entropy of what is loosely bound.", "°C": [200, 300, 400], "rev-vdW-DF2_zero_point_change_on_adsorbing_eV": 0.16, "free_energy_of_adsorption_at_10_Pa_eV": {"rev-vdW-DF2": [-0.79, -0.38, 0.02], "r²SCAN+rVV10": [-1.05, -0.64, -0.24], "optB88-vdW": [-0.85, -0.44, -0.04]}, "log10_rate_constant_per_s": {"rev-vdW-DF2": [-4.7, 0.3, 3.8], "r²SCAN+rVV10": [-7.5, -2.0, 1.9], "optB88-vdW": [-5.4, -0.2, 3.4], "range": [2.8, 2.3, 1.9]}, "unbound_at_this_structure_or_too_weakly_bound_for_a_rate_in": ["RPBE"]}, "in_rev-vdW-DF2": {"bonded": "Ti to 2 Si and 2 Ti; N to 1 Ti (×2); N to 1 Si; C to 1 Ti; H to 1 Ti", "bonds_to_the_slab_Å": {"Ti1–Si(s)": [2.78, 2.96], "Ti1–Ti(s)": [3.12, 3.31], "N6–Ti(s)": [2.13], "N15–Si(s)": [1.92], "N24–Ti(s)": [2.11], "C25–Ti(s)": [2.48], "H27–Ti(s)": [2.04]}, "own_bonds_Å": {"Ti1–N6": 2.18, "C2–N6": 1.49, "N6–C7": 1.48, "Ti1–N15": 2.15, "C11–N15": 1.47, "N15–C16": 1.48, "Ti1–N24": 2.1, "C20–N24": 1.47, "N24–C25": 1.46, "C25–H27": 1.14, "Ti1–N33": 1.99, "C29–N33": 1.45, "N33–C34": 1.46}, "bader_charge_e": -0.61, "bader_charges_e": {"Ti1": 1.75, "C2": 0.26, "N6": -1.17, "C7": 0.29, "C11": 0.28, "N15": -1.35, "C16": 0.29, "C20": 0.29, "N24": -1.16, "C25": 0.25, "C29": 0.35, "N33": -1.07, "C34": 0.33}, "work_function_eV": {"clean": 4.37, "with_it": 3.47}, "d_band_centre_of_the_bonded_atoms_when_clean_eV": 0.95, "largest_move_of_a_slab_atom_Å": 0.32, "wavenumbers_cm-1": "68 71 74 102 108 119 132 149 163 172 177 186 194 211 219 223 232 249 262 265 276 281 296 298 308 314 317 337 345 360 375 409 437 446 466 491 495 527 533 861 868 885 928 996 1007 1022 1034 1056 1059 1062 1063 1080 1094 1100 1103 1109 1115 1116 1120 1166 1178 1193 1215 1332 1371 1377 1381 1386 1398 1399 1403 1403 1411 1415 1418 1419 1425 1426 1430 1439 1442 1447 1448 1459 1466 1472 1561 2498 2833 2839 2857 2863 2864 2873 2880 2890 2901 2928 2935 2940 2944 2956 2960 2963 3000 3000 3009 3030 3040 3054 3089", "poses_and_their_eV_above_it_on_the_structures_mesh": [["Ti to 2 Si and 2 Ti; N to 1 Ti (×2); N to 1 Si; C to 1 Ti; H to 1 Ti", 0.0], ["Ti to 2 Si and 2 Ti; N to 1 Ti (×2); N to 1 Si; C to 1 Ti; H to 1 Ti", 0.28], ["Ti to 2 Si and 3 Ti; N to 1 Ti (×3); C to 1 Ti (×2); H to 1 Ti (×2)", 0.37]], "structure_Å": "Ti1 0.00 0.00 2.10; C2 -0.64 -3.09 2.75; H3 -1.67 -2.78 2.49; H4 -0.49 -4.11 2.35; H5 -0.55 -3.16 3.84; N6 0.37 -2.15 2.20; C7 1.62 -2.40 2.95; H8 1.93 -3.46 2.85; H9 2.45 -1.80 2.57; H10 1.48 -2.18 4.03; C11 -2.95 0.16 2.55; H12 -2.88 -0.85 2.12; H13 -3.94 0.56 2.29; H14 -2.89 0.10 3.65; N15 -1.88 1.04 2.05; C16 -1.99 2.32 2.78; H17 -3.02 2.71 2.69; H18 -1.74 2.17 3.84; H19 -1.32 3.08 2.34; C20 2.85 0.85 2.48; H21 2.81 0.43 3.50; H22 3.64 1.62 2.43; H23 3.16 0.03 1.80; N24 1.56 1.40 2.05; C25 1.34 2.78 2.47; H26 0.59 2.90 3.26; H27 0.94 3.44 1.63; H28 2.28 3.27 2.78; C29 0.83 0.96 5.04; H30 1.36 0.32 5.78; H31 1.57 1.61 4.58; H32 0.14 1.61 5.63; N33 0.09 0.15 4.09; C34 -0.81 -0.69 4.87; H35 -1.46 -1.31 4.24; H36 -0.25 -1.36 5.55; H37 -1.47 -0.07 5.52; Si(s) 1.19 -0.35 -0.58; Si(s) -1.53 1.29 0.18; Ti(s) 1.15 2.10 0.10; Ti(s) 0.39 -2.63 0.13"}, "doubts": ["Some of these results are doubtful; see the notes after them."], "notes_on_the_results": {"doubts": ["In DFT 1 of its 4 starts didn't stay whole, and the lowest of those became Ti(N(CH3)2)3* + N(CH3)2*, so this minimum may be a high and short-lived one, whose energy is no guide to how strongly the face binds it."]}, "run_times": ["a search for a fragment's poses with the learned potential PET-MAD (157 atoms): 3,189 s on 16 vCPUs (AMD EPYC).", "relaxations with a learned potential, and not DFT (157 atoms): 43 s on one shared H100.", "rev-vdW-DF2 relaxation of a slab, 5 runs (120 to 157 atoms): 102 to 2,985 s each on 16 vCPUs (AMD EPYC, Intel Xeon).", "rev-vdW-DF2 single point on a slab, with a search for lower electronic states, 3 runs (120 to 157 atoms): 76 to 1,620 s each on 16 vCPUs (AMD EPYC, Intel Xeon).", "r²SCAN+rVV10 single point on a slab, with a search for lower electronic states, 2 runs (120 to 157 atoms): 217 to 841 s each on 16 vCPUs (AMD EPYC, Intel Xeon).", "optB88-vdW single point on a slab, with a search for lower electronic states, 2 runs (120 to 157 atoms): 109 to 125 s each on 16 vCPUs (AMD EPYC).", "RPBE single point on a slab, with a search for lower electronic states, 2 runs (120 to 157 atoms): 98 to 221 s each on 16 vCPUs (AMD EPYC, Intel Xeon).", "rev-vdW-DF2 force constants of an adsorbate by finite differences in the DFT code, 7 runs (157 atoms): 1,001 to 2,739 s each on 16 vCPUs (AMD EPYC, Intel Xeon)."]}